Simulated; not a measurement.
{"formula": "Ni4Ge3As9", "space_group": "Cm", "property": "relaxed structure and formation energy", "method": {"name": "r²SCAN", "program": "dft", "known_error": "On compounds other than oxides and halides in our tests, it missed measured formation enthalpies by 0.06 eV per atom and volumes by 1.6% on average. Its competing phases and elements may have used any of our builds. Put on one zero, their energies agreed within 0.13 meV per atom in nine of ten, but about one magnetic run in fifty ended in another state."}, "notes": ["A learned potential took the relaxation's first steps, and DFT finished it. No distortion of lower symmetry was looked for, except any that an order of spins or orbitals brings, so the crystal may be unstable against one.", "The hull is built from a list of measured and predicted phases of these elements, in the same method. Most of those were relaxed by a learned potential and then loosely by DFT, which in a few left the potential's cell as it was.", "In our tests the cohesive energies of 22 transition metals missed by 0.4 eV per atom on average, and a compound carries its elements' errors in proportion.", "The states at the Fermi level are averaged over about 0.1 eV.", "A label such as Ni1 counts that element's sites, in the structure's order.", "The formation energy is relative to ferromagnetic fcc Ni, diamond Ge and black As (not its usual form).", "Our list of phases has no other structure of this formula, so none was compared.", "The relaxed crystal is itself among the listed phases, one from the Materials Project."], "structure": {"cell": {"a": 11.671, "b": 8.349, "c": 8.241, "beta": 134.84}, "sites": [["Ni", "4b", 0, 0.2476, 0], ["Ni", "4b", 0.0026, 0.2505, 0.4992], ["Ge", "2a", 0.5935, 0, 0.694], ["Ge", "2a", 0.5956, 0, 0.9971], ["Ge", "2a", 0.9049, 0, 0.3052], ["As", "2a", 0.9033, 0, 0.0051], ["As", "4b", 0.1025, 0.3458, 0.3506], ["As", "4b", 0.2502, 0.1505, 0.8398], ["As", "4b", 0.2521, 0.1519, 0.1564], ["As", "4b", 0.4036, 0.3437, 0.6499]], "relaxed_in": "r²SCAN", "before_relaxation": {"source": "a calculated one from the Materials Project", "space_group": "Cm", "cell": {"a": 11.756, "b": 8.422, "c": 8.288, "beta": 134.8}, "sites": [["Ni", "4b", 0, 0.2482, 0], ["Ni", "4b", 0.002, 0.25, 0.5002], ["Ge", "2a", 0.5954, 0, 0.6937], ["Ge", "2a", 0.5956, 0, 0.9963], ["Ge", "2a", 0.9064, 0, 0.3061], ["As", "2a", 0.9058, 0, 0.0051], ["As", "4b", 0.1001, 0.3454, 0.3494], ["As", "4b", 0.2502, 0.1518, 0.8421], ["As", "4b", 0.2517, 0.1533, 0.1573], ["As", "4b", 0.4032, 0.3438, 0.651]]}}, "values": {"formation_energy_eV_per_atom": -0.164, "energy_above_hull_meV_per_atom": 53, "cohesive_energy_eV_per_atom": 3.67, "band_gap_eV": 0.0, "states_at_fermi_level_per_eV_per_atom": 0.26, "unenhanced_sommerfeld_coefficient_mJ_per_K2_per_mol_of_atoms": 0.61, "density_g_per_cm3": 6.57, "volume_Å3_per_atom": 17.79, "magnetic_order": "none", "dimensions_of_bonding": 3, "is_polar": true, "nearest_neighbours_Å": {"Ni–As": 2.34, "Ni–Ge": 2.37}, "neighbours": {"Ni1": "5 As (1 at 2.35, 1 at 2.36 and 3 at 2.37 Å) and 1 Ge at 2.39 Å", "Ni2": "4 As (1 at 2.34 and 3 at 2.35 Å) and 2 Ge at 2.37 and 2.38 Å", "Ge1 and Ge3": "2 Ni at 2.37 to 2.38 Å, 1 Ge at 2.48 to 2.56 Å and 1 As at 2.46 to 2.56 Å [4 more As at 3.14 to 3.19 Å]", "Ge2": "2 Ni at 2.39 Å and 2 Ge at 2.48 and 2.56 Å", "As1": "2 Ni at 2.37 Å and 2 Ge at 2.46 and 2.56 Å", "As2, As3, As4 and As5": "2 Ni at 2.34 to 2.37 Å and 2 As at 2.49 to 2.61 Å"}, "lowest_mixture_of_other_formulas": [{"formula": "NiAs2", "space_group": "Pnnm", "share_of_atoms": 0.75, "formation_energy_eV_per_atom": -0.28, "structure_is_from": "the Materials Project"}, {"formula": "GeAs", "space_group": "C2/m", "share_of_atoms": 0.125, "formation_energy_eV_per_atom": -0.061, "structure_is_from": "the Materials Project"}, {"formula": "Ge", "share_of_atoms": 0.125}], "energy_above_that_mixture_meV_per_atom": 53}, "notes_on_the_results": {"notes": ["Through its 5 As, Ni1 shares corners with 5 Ni (Ni–As–Ni 121 to 123°). Through its 4 As, Ni2 shares corners with 4 Ni (Ni–As–Ni 121 to 123°). That count leaves out Ge.", "No lower state came from starting with parallel or opposed spins."]}, "run_times": {"relaxation_and_ground_state": ["The learned potential PET-OMat, first guess at the structure, which DFT may not use (16 atoms): 7 s on 4 vCPUs (Intel Xeon).", "r²SCAN single point, 2 runs (16 atoms): 39 s (108 k-points, light settings) and 52 s (32 k-points, spin-polarised) on 4 vCPUs (Intel Xeon).", "r²SCAN single point, 10 runs: from 14 s to 50 s (both of those: 16 atoms, 108 k-points, spin-polarised, light settings) on 16 vCPUs, summing to 5.4 min.", "r²SCAN relaxation (16 atoms, 150 k-points, 5 steps): 41 s on 16 vCPUs (Intel Xeon).", "r²SCAN single point with band energies (16 atoms, 180 k-points, bands at 239 k-points): 57 s on 16 vCPUs (Intel Xeon).", "Together these used 2.0 vCPU-hours."]}}